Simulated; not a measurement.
{"film": "amorphous InGaZnO₄", "defect": "one N in place of an O", "series": "N atoms in place of O in amorphous InGaZnO₄, from site to site", "method": "Plane-wave PAW DFT in our DFT code, at the one k-point (¼, ¼, ¼) and at the film's own fixed lattice. r²SCAN found the structures, with the middle of a smooth cutoff at 330 eV in the searches and then at 540 eV. HSE06, DD-PBE0 and HISS are single points at those structures, at 510 eV. DD-PBE0 has 1/ε∞ = 0.276 of exact exchange, by the film's calculated ε∞, and HISS is a double range-separated hybrid. An even number of electrons was relaxed without spin, and then tested for a lower magnetic state in r²SCAN, but not in the hybrids. \"HSE06, relaxed\" is no single point, but has each structure converged again in HSE06. At each charge DFT relaxed starting structures about the site. Where a first round of those gave a form of the wanted sort, with an even number of electrons, a learned potential proposed more. The lowest form of that sort was taken, which needn't be the lowest in the cell. Where hops were searched, it then settled, step by step, into any lower minimum that it reaches with its charge kept, either over less than 0.2 eV or, if that minimum is no hop away, by a way no higher than its lowest hop. The film wasn't annealed about it. At −1 it's the ion N³⁻ at the chosen O's site, or within 2.5 Å of it. At 0 that N has one hole, and at +1 it's bonded to a neighbouring O, wherever the two then lie. A lone N with two holes, or one that is bonded to several O, wasn't searched. A single hole counts as trapped if two atoms have at least 0.45 of its spin in r²SCAN, by Hirshfeld's moments. r²SCAN tends to spread a hole, and to distort the film too little about it. It may find none where a hybrid would, and the hybrids' single points may bind one too weakly. That, or a missed form, would make the correlation energy U too low. A formation energy has the Fermi level at the same method's conduction edge, counts N from ½N₂ and O from ½O₂ at rest, and has Kumagai and Oba's correction for a charge's images. A level (q/q′) is the Fermi level at which those charges' lowest forms tie. Unless they say otherwise, levels are counted from the same method's conduction edge in the perfect cell, with its atoms at rest, so a positive one is in the band. The valence edge is that cell's highest filled level, and a level under it means that the holes would rather be in the band. Two charges' forms may lie at different places, and what is calculated from both then includes the energy of that move. The edges are from a 2×2×2 mesh through Γ. Electrons that spread over more than a quarter of the atoms are the band's, and give no value. Atoms' charges and spins, lengths and harmonic wavenumbers are r²SCAN's, the last with all but the defect's own atoms held. A free energy adds the ideal gases, those atoms' modes and an O₂'s spin states, less the chosen O's three modes for each O of the film that those atoms include or replace, and no other change in the film's vibrations or edges. To see whether the glass itself had relaxed, each of r²SCAN's forms was undone and relaxed, which can miss a gain. A form one hop away wasn't, and may include one. It's the end of a hop that was recorded, and others may end lower. In, Ga and Zn count as bonded to O, F or N within 2.65, 2.35 and 2.5 Å, and to Cl within 0.35 more. Two anions are bonded within 2.1 Å, or 2.3 with Cl. A metal's count of O leaves out an added O₂. Its bond to O is broken or made if it passes that length by 0.15 Å on both sides. Coordinates are in Å from the middle of the defect's anions, or from the O that has most of a lone hole, as are a form's distances to the chosen site and to other forms. The film's change leaves out any atom that is added or taken out, with its bonds.", "film's_making": "The film is modelled by 8 cubic, periodic and stoichiometric cells of 168 atoms, with no surface and no hydrogen of their own. A learned potential cooled each from a melt, at 10 K/ps from 1,900 to 700 K, at no pressure. r²SCAN relaxed the cells to zero pressure, though a cube keeps a shear stress of about 1 GPa, and aged them: it put a vacancy (neutral, and +2) or a proton at each O, or a hydride beside each metal atom, relaxed, undid that and relaxed again, and kept any form that was over 0.04 eV lower with no O–O or metal–metal bond. A wider search can still find lower ones. A sputtered or ALD film isn't made so, and its structure may differ.", "known_errors": "At 30 sites of ten such defects in three compositions, r²SCAN's search was repeated with up to twice the starts and other random shakes. Of their 55 forms, 51 kept their energy within 0.05 eV. The other four differed by 0.3 to 0.5 eV (20 to 35% of r²SCAN's mean gap), two each way, so a search can miss a lower form. In cells four times as large, relaxed again in r²SCAN at the lower cutoff and with no new search, 55 formation energies moved by 0.13 eV, and 39 levels by 0.12 (root mean squares; both about 9% of that gap). Those of charged added O, of two holes and of two trapped electrons moved by up to 0.5. At the same structures, 16 r²SCAN levels differed in VASP by 0.04 eV, and 47 formation energies by 0.08 (root mean squares; 3 and 6% of that gap). From each method's conduction edge, 27 two-electron levels of added O, and of N, F or Cl in an O's place, lay on average 0.60 eV higher in r²SCAN than in the RPA with G₀W₀'s edge, and 0.42 higher in HSE06 (20 and 14% of G₀W₀'s gap). DD-PBE0's and HISS's differed from the RPA's by 2 and 4% of it (root mean squares).", "lab_check": "No energy or level of this defect in an amorphous film was compared with a measurement, so those and their trends with composition are unchecked. In crystals, the enthalpies of making Zn₃N₂, GaN and InN from their metals' oxides and N₂, with O₂ given off, were compared with measured ones, at 298 K and with r²SCAN's harmonic modes. HSE06's were 8% too low (0.39 eV for each N; a root mean square), which misses our bar of 0.2 eV, DD-PBE0's 8%, r²SCAN's 6% and HISS's 3%. HSE06's changes between metals were off by 22% of the measured changes, within our bar of 50%. In crystalline ZnO, the (0/−1) level's depth under the conduction edge was compared with a measured optical threshold. HSE06's was 45% too shallow (0.95 eV), which misses our bar of 0.3 eV, r²SCAN's 72%, DD-PBE0's 30% and HISS's 27%, though a threshold can overstate a level's depth. There HSE06 puts most of the neutral form's hole on N, as is observed. The level's change between oxides is unchecked. HSE06's gap of amorphous InGaZnO₄ is 21% under measured ones, and DD-PBE0's and HISS's are 8 to 9% over.", "cell": {"atoms": "In24 Ga24 Zn24 O96", "side_Å": 12.93, "film's_density_g/cm³": 5.84}, "site": "cell 1, site 81 (InGa2), an O that was chosen at random, apart from its cell's others", "that_O_in_the_perfect_film": {"its_metals_(and_how_many_O_each_has)": "Ga at 1.89 Å (5 O), Ga at 1.89 Å (5 O), In at 2.20 Å (6 O)", "Bader_charge_e": -1.3, "electron's_potential_energy_over_the_mean_at_O_eV": 0.07, "atoms_within_3.5_Å_of_it_xyz": "O 0.00 0.00 0.00; Ga -1.25 -0.44 1.35; Ga -0.58 1.68 -0.65; In 2.17 -0.33 -0.07; O -1.53 1.61 1.31; O 0.44 1.55 -2.27; Zn -0.08 -2.64 -0.90; O -1.27 -2.41 0.72; O 1.53 -2.40 0.27; O -0.22 -1.11 2.83; O -0.78 -1.71 -2.45; Zn -0.40 0.19 -3.17; O 2.51 0.26 2.05; O 0.32 3.24 -0.25; Zn 0.47 -2.71 1.95; O 2.94 1.66 -0.31; O -3.29 -0.57 -0.76; O -2.26 2.22 -1.35"}, "cell's_gap_eV": {"r²SCAN": 1.29, "HSE06": 2.4, "DD-PBE0": 3.35, "HISS": 3.29, "HSE06, relaxed": 2.44}, "calculated_static_permittivity_in_the_correction": 13.1, "charges": [{"charge": "+1", "starting_structures": "33", "it_is": "N bonded to an O", "bonds": ["O–N at 1.517 Å"], "its_anions": [{"atom": "O", "its_metals_(and_how_many_O_each_has)": "Zn at 2.03 Å (5 O), Zn at 2.13 Å (4 O), In at 2.36 Å (5 O)", "Bader_charge_e": -0.89}, {"atom": "N", "its_metals_(and_how_many_O_each_has)": "Ga at 1.93 Å (3 O), Ga at 2.00 Å (4 O), In at 2.39 Å (5 O)", "Bader_charge_e": -0.89}], "from_the_chosen_site_Å": 1.1, "film's_change": {"furthest_move": "O by 1.27 Å", "move_over_0.5_Å": "3 O and 1 Zn", "bonds_broken": "1 In–O, 1 Ga–O and 1 Zn–O", "bonds_made": "2 In–O and 1 Zn–O"}, "atoms_within_3.5_Å_xyz": "O -0.17 -0.42 -0.60; N 0.17 0.42 0.60; Ga -0.21 2.23 0.07; Zn 0.42 -2.26 0.04; Ga -0.96 -0.04 2.18; Zn 0.16 0.74 -2.35; In 2.55 0.17 0.79; O -0.92 -1.98 1.59; In -2.31 -1.00 -1.42; O 0.61 2.36 -1.61; O -2.95 -0.04 0.34; O 1.94 -1.91 1.23; O -1.24 -0.46 -3.12; O -1.97 2.75 -0.20; O -1.16 1.94 2.59", "its_own_atoms'_wavenumbers_cm⁻¹": [777, 677, 484, 434, 365, 292], "formation_energy_eV": {"r²SCAN": 4.94, "HSE06": 5.16, "DD-PBE0": 5.6, "HISS": 5.86, "HSE06, relaxed": 5.17}, "of_which_the_images'_correction_in_r²SCAN_eV": 0.11, "to_add_for_a_free_energy_eV": {"against": "1 bar of N₂ and 0.2 bar of O₂", "100 °C": -0.05}}, {"charge": "0", "starting_structures": "6, of which 1 shared their charge with a band, or had no bond to hold it", "its_anions": [{"atom": "N", "its_metals_(and_how_many_O_each_has)": "Ga at 1.90 Å (3 O), Ga at 1.93 Å (4 O), In at 2.27 Å (5 O)", "Bader_charge_e": -1.13, "spin": 0.79}], "atoms_with_at_least_0.1_of_the_hole's_spin": [{"atom": "N", "its_metals_(and_how_many_O_each_has)": "Ga at 1.90 Å (3 O), Ga at 1.93 Å (4 O), In at 2.27 Å (5 O)", "Bader_charge_e": -1.13, "spin": 0.79, "is_the_defect's_own_atom": true}], "from_the_chosen_site_Å": 0.13, "film's_change": {"furthest_move": "Zn by 0.71 Å", "move_over_0.5_Å": "1 Zn", "bonds_broken": "1 In–O, 1 Ga–O and 1 Zn–O", "bonds_made": "1 Zn–O"}, "atoms_within_3.5_Å_xyz": "N 0.00 0.00 0.00; Ga -0.51 1.59 -0.90; Ga -1.27 -0.60 1.33; In 2.22 -0.46 -0.11; O -1.52 1.47 1.74; O -1.24 -2.55 0.66; Zn -0.01 -2.82 -0.94; O 0.42 1.54 -2.51; O 1.56 -2.54 0.24; O -0.19 -1.24 2.79; O -0.71 -1.79 -2.42; O 0.33 3.12 -0.35; O 2.57 0.14 1.99; O -2.28 2.10 -1.20; Zn -0.42 0.09 -3.31; O 2.97 1.56 -0.39; O -3.28 -0.71 -0.75; Zn 0.50 -2.84 1.92", "formation_energy_eV": {"r²SCAN": 4.44, "HSE06": 4.45, "DD-PBE0": 4.44, "HISS": 4.42, "HSE06, relaxed": 4.45}}, {"charge": "−1", "starting_structures": "24", "it_is": "a nitride ion", "its_anions": [{"atom": "N", "its_metals_(and_how_many_O_each_has)": "Ga at 1.86 Å (3 O), Ga at 1.87 Å (4 O), In at 2.16 Å (5 O)", "Bader_charge_e": -1.57}], "from_the_chosen_site_Å": 0.13, "film's_change": {"furthest_move": "Zn by 0.70 Å", "move_over_0.5_Å": "1 Zn and 2 O", "bonds_broken": "1 In–O, 1 Ga–O and 1 Zn–O", "bonds_made": "1 Zn–O"}, "atoms_within_3.5_Å_xyz": "N 0.00 0.00 0.00; Ga -0.43 1.65 -0.73; Ga -1.15 -0.44 1.41; In 2.15 -0.29 0.05; Zn -0.02 -2.47 -0.78; O -1.23 -2.45 0.83; O 1.60 -2.43 0.39; O -1.47 1.71 1.91; O 0.46 1.70 -2.40; O -0.72 -1.74 -2.42; Zn -0.35 0.18 -3.10; O -0.14 -1.12 2.94; O 0.34 3.27 -0.24; O -2.21 2.23 -1.04; O 2.63 0.28 2.13; O -3.28 -0.59 -0.68; Zn 0.52 -2.73 2.03; O 3.00 1.70 -0.25", "its_own_atoms'_wavenumbers_cm⁻¹": [722, 615, 308], "highest_filled_Kohn–Sham_level,_where_it's_over_the_valence_edge_and_lies_at_the_defect,_from_the_conduction_edge_eV": {"r²SCAN": -0.59, "HSE06": -1.47, "DD-PBE0": -2.38, "HISS": -2.25, "HSE06, relaxed": -1.8}, "formation_energy_eV": {"r²SCAN": 4.13, "HSE06": 3.85, "DD-PBE0": 3.46, "HISS": 3.57, "HSE06, relaxed": 3.81}, "of_which_the_images'_correction_in_r²SCAN_eV": 0.11, "to_add_for_a_free_energy_eV": {"against": "1 bar of N₂ and 0.2 bar of O₂", "100 °C": -0.06}}], "between_the_charges'_forms_in_r²SCAN_Å": {"+1 and 0": 1.2, "+1 and −1": 1.0, "0 and −1": 0.2}, "levels_from_the_conduction_edge_eV": {"(+1/−1)": {"r²SCAN": -0.4, "HSE06": -0.65, "DD-PBE0": -1.07, "HISS": -1.15, "HSE06, relaxed": -0.68}, "(+1/0)": {"r²SCAN": -0.5, "HSE06": -0.7, "DD-PBE0": -1.16, "HISS": -1.44, "HSE06, relaxed": -0.72}, "(0/−1)": {"r²SCAN": -0.3, "HSE06": -0.6, "DD-PBE0": -0.98, "HISS": -0.85, "HSE06, relaxed": -0.64}}, "those_levels_over_the_valence_edge_eV": {"(+1/−1)": {"r²SCAN": 0.89, "HSE06": 1.75, "DD-PBE0": 2.28, "HISS": 2.15, "HSE06, relaxed": 1.76}, "(+1/0)": {"r²SCAN": 0.79, "HSE06": 1.7, "DD-PBE0": 2.19, "HISS": 1.85, "HSE06, relaxed": 1.72}, "(0/−1)": {"r²SCAN": 0.99, "HSE06": 1.8, "DD-PBE0": 2.37, "HISS": 2.44, "HSE06, relaxed": 1.8}}, "correlation_energy_U,_the_second_electron's_level_less_the_first's_eV": {"r²SCAN": 0.2, "HSE06": 0.1, "DD-PBE0": 0.18, "HISS": 0.59, "HSE06, relaxed": 0.08}, "stablest_of_these_charges_at_the_conduction_edge,_before_any_hop": {"r²SCAN": "−1", "HSE06": "−1", "DD-PBE0": "−1", "HISS": "−1", "HSE06, relaxed": "−1"}, "those_methods_agree_on_it": true, "formation_energy_of_this_site's_bare_vacancy,_before_any_settling_elsewhere,_by_charge_eV": {"+2": {"DD-PBE0": 3.91, "HISS": 4.19, "HSE06, relaxed": 3.15}, "0": {"r²SCAN": 4.02, "HSE06": 3.85, "DD-PBE0": 3.91, "HISS": 4.28, "HSE06, relaxed": 3.85}}, "energy_of_filling_it_from_½N₂,_with_electrons_at_the_conduction_edge_eV": {"from charge 0 to −1": {"r²SCAN": 0.12, "HSE06": 0.0, "HISS": -0.7, "HSE06, relaxed": -0.04}}, "note_on_the_runs": "A run of rough relaxations has up to four, with the time of all and the steps of the longest.", "run_times": ["rough r²SCAN relaxations of a search, in our DFT code, 32 runs (168 atoms): 51 to 2,633 s each on 4 vCPUs (AMD EPYC, Intel Xeon).", "relaxations with a learned potential, and not DFT, 2 runs (168 atoms): 5 to 6 s each on one shared H100.", "r²SCAN relaxation and single point, in our DFT code, 6 runs (168 atoms): 206 to 863 s each on 8 vCPUs (AMD EPYC, Intel Xeon).", "single points in HSE06, DD-PBE0, HISS, with the search for lower states, in our DFT code, 3 runs (168 atoms): 45 to 125 s each on one H100.", "HSE06 relaxation and single point, in our DFT code, 3 runs (168 atoms): 23 to 43 s each on one H100.", "r²SCAN force constants by finite differences, in our DFT code, 3 runs (168 atoms): 178 to 1,175 s each on 8 vCPUs (AMD EPYC, Intel Xeon).", "the molecule N₂ in each method, with its modes, in our DFT code (2 atoms): 578 s on 8 vCPUs (Intel Xeon).", "the molecule O₂ in each method, in our DFT code (2 atoms): 231 s on 8 vCPUs (AMD EPYC).", "single points in HSE06, DD-PBE0, HISS, with the search for lower states, in our DFT code (168 atoms): 60 s on one H200.", "HSE06 relaxation and single point, in our DFT code (168 atoms): 20 s on one H200.", "single points in r²SCAN, HSE06, DD-PBE0, HISS, with the search for lower states, in our DFT code (168 atoms): 117 s on one H200.", "single points in HSE06, with the search for lower states, in our DFT code (168 atoms): 53 s on one H200."]}